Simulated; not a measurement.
{"conductor": "ScAl (CsCl type)", "space_group": "Pm-3m (221)", "shape": "a free-standing (100) film with both faces ending in Al", "atoms_in_the_bare_cut's_repeat": "Al4Sc3", "nominal_thickness_nm_at_r²SCAN's_lattice": 1.18, "series": ["The (100) films of ScAl (CsCl type) with both faces ending in Al", "Conductors' bare films of about 1.15 nm in thickness"], "about": "The ballistic conductance counts the channels that are open along the current, with the atoms at rest. It's the most that this perfect periodic structure could pass, with ideal contacts, and isn't a resistivity: a real line conducts far less once it's longer than a mean free path, and roughness can scatter its surface's states most.", "method": "Plane-wave PAW DFT in VASP, in r²SCAN, PBEsol and RPBE, at 450 eV, with the datasets Al and Sc_sv, about 15 Å of vacuum and no dipole correction. The structure is r²SCAN's, and in PBEsol and RPBE it's scaled evenly to that method's own bulk volume, without being relaxed again. The self-consistent run, which gives the work function, has a Gaussian smearing of 0.06 eV, and k-points that span 60 Å or more. In its fixed potential we took the bands and their slopes at 300 k-points in r²SCAN, on a mesh that is 2 times as fine near the Fermi level. Our own script then continued each level linearly across its cell of that mesh, found the chemical potential at 300 K, and averaged the number of open channels over the electrons' energies. The bulk's values are calculated likewise, along the same direction. The nominal thickness is that of a layer that holds the conductor's atoms at the bulk's mean volume for an atom. The excess energy is at 0 K, over as much of the bulk crystal as its atoms make, with the rest as Al metal. That is a lower bound, as the conductor may form a richer compound before it can stand beside that element. 1 fΩ m² is 10⁻¹⁵ Ω m², and one quantum is 77.5 µS.", "structure_found_by": "It's a flat cut through the crystal. It keeps r²SCAN's bulk lattice along its plane, in the shortest repeat. PBEsol relaxed all its atoms, both as cut and from a shaken start with no symmetry. The shaken one ended no lower, to within 4 meV, so r²SCAN then relaxed the other. Longer repeats and other packings weren't searched, so it needn't be the lowest form, and a real film might reconstruct or break up. r²SCAN's relaxation has 0.1 eV of smearing, and k-points that span 40 Å or more. With those it also tried a start with parallel moments and one with mixed signs. No moment of 0.1 μB stayed that lowers the cell by 3 meV, so the final runs start with no spin.", "tests": "Our sums gave free electrons' exact conductance within 1% in one, two and three dimensions, but they can miscount at a node or a small gap, usually upwards, unless the mesh there is very fine. Several metals' bulk conductances are within about 1% of those that a second code, our DFT code, gave by another method, and CoSi's and CuAl2's within 3%. A finer mesh moved most tested bulks' by at most about 1%. In seven films, of Cu, Ru, Mo, NiAl, MoP, CoSi and NbAs, a cutoff of 600 eV, 5 Å more vacuum, denser k-points or a finer mesh for the bands moved r²SCAN's conductance by at most 1.1%, its excess energy by 0.4% and its work function by 0.03 eV (0.7%). ", "lab_check": "The conductance hasn't been checked against measurements. The work functions missed our check, on 24 clean faces of ten elements, in films of 1.5 nm or more, against Derry, Kern and Worth's recommended values (as arXiv:1902.07811 quotes them). On average r²SCAN's were 0.28 eV (5.9%) off, PBEsol's 0.20 eV (4.2%) and RPBE's 0.41 eV (8.7%), mostly too low, where our mark was 5%. Their changes between faces were 38 to 43% off, against a mark of 35%, though about 89% had the right sign.", "results": {"r²SCAN": {"ballistic_conductance_along": {"[010]": {"in_quanta_of_2e2_over_h_per_nm_of_width": 5.38, "per_area_of_the_cross_section_per_fOhm_m2": 0.353, "the_bulk's_per_fOhm_m2": 0.379, "over_the_bulk's": 0.931, "quanta_with_the_chemical_potential_shifted_by_eV": {"-0.2": 6.25, "-0.1": 5.79, "+0.1": 5.28, "+0.2": 5.34}, "conductivity_over_the_bulk's_if_all_states_had_one_lifetime": 1.05}, "[011]": {"in_quanta_of_2e2_over_h_per_nm_of_width": 5.99, "per_area_of_the_cross_section_per_fOhm_m2": 0.393, "the_bulk's_per_fOhm_m2": 0.387, "over_the_bulk's": 1.02, "quanta_with_the_chemical_potential_shifted_by_eV": {"-0.2": 7.08, "-0.1": 6.5, "+0.1": 5.8, "+0.2": 5.76}, "conductivity_over_the_bulk's_if_all_states_had_one_lifetime": 1.05}}, "density_of_states_at_the_chemical_potential_per_eV_and_atom_of_the_conductor": 0.309, "the_bulk's_density_of_states": 0.358, "work_function_eV": 3.86, "excess_energy_eV_per_atom": 0.246, "excess_energy_per_nominal_surface_J_m2": 1.21}, "PBEsol": {"lengths_scaled_by": 0.992, "ballistic_conductance_along": {"[010]": {"in_quanta_of_2e2_over_h_per_nm_of_width": 5.48, "per_area_of_the_cross_section_per_fOhm_m2": 0.362, "the_bulk's_per_fOhm_m2": 0.372, "over_the_bulk's": 0.974, "quanta_with_the_chemical_potential_shifted_by_eV": {"-0.2": 6.59, "-0.1": 5.86, "+0.1": 5.43, "+0.2": 5.12}, "conductivity_over_the_bulk's_if_all_states_had_one_lifetime": 1.08}, "[011]": {"in_quanta_of_2e2_over_h_per_nm_of_width": 6.1, "per_area_of_the_cross_section_per_fOhm_m2": 0.404, "the_bulk's_per_fOhm_m2": 0.381, "over_the_bulk's": 1.06, "quanta_with_the_chemical_potential_shifted_by_eV": {"-0.2": 7.49, "-0.1": 6.59, "+0.1": 5.95, "+0.2": 5.44}, "conductivity_over_the_bulk's_if_all_states_had_one_lifetime": 1.08}}, "density_of_states_at_the_chemical_potential_per_eV_and_atom_of_the_conductor": 0.349, "the_bulk's_density_of_states": 0.38, "work_function_eV": 3.85, "excess_energy_eV_per_atom": 0.251, "excess_energy_per_nominal_surface_J_m2": 1.26}, "RPBE": {"lengths_scaled_by": 1.011, "ballistic_conductance_along": {"[010]": {"in_quanta_of_2e2_over_h_per_nm_of_width": 5.55, "per_area_of_the_cross_section_per_fOhm_m2": 0.36, "the_bulk's_per_fOhm_m2": 0.379, "over_the_bulk's": 0.949, "quanta_with_the_chemical_potential_shifted_by_eV": {"-0.2": 6.65, "-0.1": 6.13, "+0.1": 5.41, "+0.2": 5.47}, "conductivity_over_the_bulk's_if_all_states_had_one_lifetime": 1.09}, "[011]": {"in_quanta_of_2e2_over_h_per_nm_of_width": 6.18, "per_area_of_the_cross_section_per_fOhm_m2": 0.401, "the_bulk's_per_fOhm_m2": 0.388, "over_the_bulk's": 1.03, "quanta_with_the_chemical_potential_shifted_by_eV": {"-0.2": 7.58, "-0.1": 6.9, "+0.1": 5.94, "+0.2": 5.86}, "conductivity_over_the_bulk's_if_all_states_had_one_lifetime": 1.09}}, "density_of_states_at_the_chemical_potential_per_eV_and_atom_of_the_conductor": 0.356, "the_bulk's_density_of_states": 0.407, "work_function_eV": 3.74, "excess_energy_eV_per_atom": 0.214, "excess_energy_per_nominal_surface_J_m2": 1.03}}, "agreement_on_the_conductance_per_area": {"[010]": {"range_across_methods_as_percent_of_their_mean": 3, "it_is": "within 3% of the bulk's in at least one method"}, "[011]": {"range_across_methods_as_percent_of_their_mean": 3, "it_is": "within 3% of the bulk's in at least one method"}}, "inside_the_film": {"about": "In r²SCAN. The shares of the conductance along [010] weigh each state by its projections on the atoms' spheres, which favour d orbitals.", "layers": 7, "spacings_of_the_top_layers_in_the_bulk_and_here_A": [[1.687, 1.519], [1.687, 1.706], [1.687, 1.728]], "percent_of_the_conductance_by_layer_from_the_top": [["Al", 4.8], ["Sc", 27.9], ["Al", 3.5], ["Sc", 27.6], ["Al", 3.5], ["Sc", 27.9], ["Al", 4.8]]}, "structure_in_r²SCAN": {"repeat_A": [[3.3735, 0.0, 0.0], [0.0, 3.3735, 0.0]], "currents'_directions": {"[010]": [1.0, 0.0, 0.0], "[011]": [0.707, 0.707, 0.0]}, "atoms_A": [["Al", 0.0, 0.0, 7.596], ["Sc", 1.687, 1.687, 9.115], ["Al", 0.0, 0.0, 10.822], ["Sc", 1.687, 1.687, 12.55], ["Al", 0.0, 0.0, 14.278], ["Sc", 1.687, 1.687, 15.985], ["Al", 0.0, 0.0, 17.504]]}, "run_times": ["r²SCAN relaxation of a bulk crystal, in VASP, 4 runs (1 to 2 atoms): 12 to 28 s each on 16 vCPUs (AMD EPYC, Intel Xeon).", "r²SCAN bands of a bulk crystal, in VASP (2 atoms): 175 s on 16 vCPUs (Intel Xeon).", "PBEsol relaxation of a bulk crystal, in VASP, 4 runs (1 to 2 atoms): 6 to 12 s each on 16 vCPUs (AMD EPYC, Intel Xeon).", "PBEsol bands of a bulk crystal, in VASP (2 atoms): 83 s on 16 vCPUs (AMD EPYC).", "RPBE relaxation of a bulk crystal, in VASP, 4 runs (1 to 2 atoms): 6 to 14 s each on 16 vCPUs (AMD EPYC, Intel Xeon).", "RPBE bands of a bulk crystal, in VASP (2 atoms): 83 s on 16 vCPUs (Intel Xeon).", "PBEsol relaxation of a film, in VASP, 2 runs (7 atoms): 87 to 240 s each on 16 vCPUs (AMD EPYC).", "r²SCAN relaxation of a film, in VASP (7 atoms): 251 s on 16 vCPUs (Intel Xeon).", "r²SCAN single point of a film, in VASP, 2 runs (7 atoms): 179 to 202 s each on 16 vCPUs (Intel Xeon).", "r²SCAN bands of a film, in VASP (7 atoms): 885 s on 16 vCPUs (Intel Xeon).", "r²SCAN single point of a bulk crystal, in VASP, 2 runs (1 to 2 atoms): 20 to 39 s each on 16 vCPUs (AMD EPYC).", "PBEsol bands of a film, in VASP (7 atoms): 396 s on 16 vCPUs (AMD EPYC).", "PBEsol single point of a bulk crystal, in VASP, 2 runs (1 to 2 atoms): 5 to 17 s each on 16 vCPUs (AMD EPYC, Intel Xeon).", "RPBE bands of a film, in VASP (7 atoms): 420 s on 16 vCPUs (AMD EPYC).", "RPBE single point of a bulk crystal, in VASP, 2 runs (1 to 2 atoms): 16 to 37 s each on 16 vCPUs (AMD EPYC)."]}